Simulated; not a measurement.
{"formula": "ScUZr2N4", "space_group": "P2/m", "property": "band gap", "method": {"name": "HSE06, without phonons or spin–orbit coupling", "program": "dft", "known_error": "In our tests HSE06 left no gap in two magnets that are measured to have one of about 1 eV or more."}, "notes": ["The calculation keeps the crystal's symmetry, so it could miss a gap that needs orbitals or charges to order, or atoms to pair.", "The remaining notes are on the crystal's structure and ground state.", "A partly filled 5f shell has several states in r²SCAN, and a calculation can end in one that is up to 0.1 eV per atom above the lowest, with another gap and another ranking of the magnetic orders. In our tests, r²SCAN's volumes for metals with moments on uranium ran from 4% too small to 7% too large. In our tests against measurement, r²SCAN bound U₂N₃ too strongly, by 0.12 to 0.15 eV per atom, though it had UN's formation energy right.", "DFT can miss strong correlation in the 5f bands of uranium, so the real states at the Fermi level may be quite different.", "r²SCAN can give a metal moments that are too large, or that the real one lacks, and can choose the wrong order."], "caution": "The crystal's structure or ground state is in some doubt; see the notes after the results.", "structure": {"cell": {"a": 5.658, "b": 3.282, "c": 5.706, "beta": 108.79}, "sites": [["Sc", "1a", 0, 0, 0], ["U", "1f", 0, 0.5, 0.5], ["Zr", "1e", 0.5, 0.5, 0], ["Zr", "1g", 0.5, 0, 0.5], ["N", "2m", 0.2559, 0, 0.7631], ["N", "2n", 0.2485, 0.5, 0.247]], "relaxed_in": "r²SCAN", "starting_structure": "a calculated one from the Alexandria database"}, "values": {"band_gap_eV": 0.0}, "ground_state": {"method": "r²SCAN", "program": "dft", "energy_above_hull_meV_per_atom": 40, "band_gap_eV": 0.0, "band_gap_with_spin_orbit_eV": 0.0, "magnetic_order": "antiferromagnetic"}, "notes_on_the_results": {"notes": ["The remaining notes are on the crystal's structure and ground state.", "The ground state's moments on uranium are the spins alone, without the orbital moments that spin–orbit coupling brings. The real moments on uranium, and their order, may be quite different, and in many such metals they vanish.", "Spin–orbit coupling takes the ground state's density of states at the Fermi level from 0.28 to 0.36 per eV per atom."]}, "run_times": {"this_property": ["HSE06 single point with band energies, 2 runs (16 atoms, 64 k-points, bands at 6 k-points, spin-polarised): 7.5 to 18 min each on 16 vCPUs (Intel Xeon).", "PBEsol+U single point, 3 runs (16 atoms, 18 k-points, spin-polarised): 17 s to 3.0 min each on 4 vCPUs (Intel Xeon), summing to 3.7 min.", "PBEsol+U search for the lowest filling of the orbitals (16 atoms, 18 k-points, spin-polarised, light settings): 54 s on 4 vCPUs (Intel Xeon).", "Together these used 7.1 vCPU-hours."]}}